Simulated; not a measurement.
{"formula": "Tl4Tb3TmS8", "space_group": "R-3m", "property": "relaxed structure and formation energy", "method": {"name": "r²SCAN+rVV10", "program": "our DFT code"}, "notes": ["A learned potential took the relaxation's first steps, and DFT finished it. No distortion of lower symmetry was looked for, except any that an order of spins or orbitals brings, so the crystal may be unstable against one.", "The values with spin–orbit coupling rest on a further run, with no atom moved. All the others leave it out. In our tests on six compounds, our DFT code and VASP differed by 0.01 eV per atom on average in the coupling's effect on the formation energy.", "The hull is built from a list of measured and predicted phases of these elements, in the same method. Most of those were relaxed by a learned potential and then loosely by DFT, which in a few left the potential's cell as it was.", "A label such as Tl1 counts that element's sites, in the structure's order.", "Our list of phases has no other structure of this formula, so none was compared.", "Tb and Tm are calculated as trivalent, with their 4f electrons held in the core, so those moments and levels are left out. Their PAW files are pslibrary's, regenerated with an added f projector that was set by agreement with VASP.", "Holding 4f in the core leaves false steps in formation energy from one lanthanide to the next. The energy above the hull mostly cancels these steps. A frozen 4f shell overstates the lanthanides' contraction. In our r²SCAN tests against measured cells, insulators' volumes were typically 2% too large with Pr or Nd and 1 to 2% too small with Dy to Tm, against 0.5% too large with Y, La or Lu. Tm's empty 4f level may really lie below the conduction band, and narrow the gap.", "The gap in r²SCAN+rVV10 is typically 20 to 30% too narrow, by our tests.", "With spin–orbit coupling a gap in r²SCAN+rVV10 is usually too narrow, so it needn't be nearer the real one than the gap without.", "Its values with spin–orbit coupling are our DFT code's without it, plus the changes that VASP finds in r²SCAN, since our DFT code can't add it with our PAW files that hold 4f electrons in the core."], "caution": "Some of these results are doubtful; see the notes after them.", "values": {"formation_energy_eV_per_atom": -1.735, "energy_above_hull_meV_per_atom": 1, "band_gap_eV": 1.68, "density_g_per_cm3": 6.96, "volume_Å3_per_atom": 25.65, "magnetic_order_without_4f_moments": "none", "formation_energy_with_spin_orbit_eV_per_atom": -1.699, "band_gap_with_spin_orbit_eV": 1.54, "dimensions_of_bonding": 3, "is_polar": false, "nearest_neighbours_Å": {"Tm–S": 2.71, "Tb–S": 2.75, "Tl–S": 3.2}, "neighbours": {"Tl1": "6 S at 3.23 Å [TlS₆ octahedron, angles 77 to 103°]", "Tl2": "6 S at 3.20 Å [TlS₆ octahedron, angles 76 to 104°]", "Tb": "6 S at 2.75 Å [TbS₆ octahedron, angles 86 to 94°]", "Tm": "6 S at 2.71 Å [TmS₆ octahedron]", "S1": "3 Tb at 2.75 Å and 3 Tl at 3.20 Å", "S2": "1 Tm at 2.71 Å, 2 Tb at 2.75 Å and 3 Tl (2 at 3.20 and 1 at 3.23 Å)"}, "shortest_distances_of_other_pairs_Å": {"Tl–Tl": 3.99, "Tb–Tb": 3.99, "Tb–Tm": 3.99}, "lowest_mixture_of_other_formulas": [{"formula": "TlTbS2", "space_group": "R-3m", "share_of_atoms": 0.75, "formation_energy_eV_per_atom": -1.734, "structure_is_from": "the Materials Project"}, {"formula": "TlTmS2", "space_group": "R-3m", "share_of_atoms": 0.25, "formation_energy_eV_per_atom": -1.743, "structure_is_from": "the Materials Project"}], "energy_above_that_mixture_meV_per_atom": 1}, "structure": {"cell": {"a": 7.971, "c": 22.375}, "sites": [["Tl", "3a", 0, 0, 0], ["Tl", "9e", 0.5, 0, 0], ["Tb", "9d", 0.5, 0, 0.5], ["Tm", "3b", 0, 0, 0.5], ["S", "6c", 0, 0, 0.2338], ["S", "18h", 0.1645, 0.8355, 0.5665]], "relaxed_in": "r²SCAN+rVV10", "before_relaxation": {"source": "a calculated one from the Alexandria database", "space_group": "R-3m", "cell": {"a": 8.065, "c": 22.562}, "sites": [["Tl", "3a", 0, 0, 0], ["Tl", "9e", 0.5, 0, 0], ["Tb", "9d", 0.5, 0, 0.5], ["Tm", "3b", 0, 0, 0.5], ["S", "6c", 0, 0, 0.233], ["S", "18h", 0.1646, 0.8354, 0.5657]]}}, "notes_on_the_results": {"notes": ["Through its 6 S, Tl1 shares edges with 6 Tl and 6 Tb, and corners with 6 Tm. Through its 6 S, Tl2 shares edges with 6 Tl, 4 Tb and 2 Tm, and corners with 6 Tb. Through its 6 S, Tb shares edges with 6 Tl, 4 Tb and 2 Tm, and corners with 6 Tl. Through its 6 S, Tm shares edges with 6 Tl and 6 Tb, and corners with 6 Tl.", "The formation energy is relative to hcp Tl, hcp Tb (taken without spin, though weak 5d moments would lower that metal by about 20 meV per atom in r²SCAN with 4f frozen), hcp Tm (taken without spin, though weak 5d moments would lower that metal by about 25 meV per atom in r²SCAN with 4f frozen) and orthorhombic S₈.", "No moments survive from a start with parallel spins.", "Whether the band gap is direct is left open, since the calculated cell is nearly 4 copies of a smaller one, whose bands it folds together.", "In VASP's r²SCAN, the gap with spin–orbit coupling is 1.60 eV, against 1.74 eV without it. Its band edges weren't searched for again with spin–orbit coupling, so its gap with that may be too wide."], "on_the_method": {"known_error": "On compounds with a large volume per atom in our tests, it missed measured formation enthalpies by 0.06 eV per atom and volumes by 1.7% on average. Its competing phases and elements may have used any of our builds. Put on one zero, their energies agreed within 0.13 meV per atom in nine of ten, but about one magnetic run in fifty ended in another state."}}, "run_times": {"relaxation_and_ground_state": ["The learned potential PET-OMat, first guess at the structure, which DFT may not use (16 atoms): 10 s on 4 vCPUs (AMD EPYC).", "Our DFT code, r²SCAN+rVV10 single point (16 atoms, 25 k-points, spin-polarised): 17 s on 4 vCPUs (Intel Xeon).", "Our DFT code, r²SCAN+rVV10 relaxation, 2 runs (16 atoms): 9 s (25 k-points, 5 steps) and 9 s (100 k-points, 2 steps) on 16 vCPUs (Intel Xeon).", "Our DFT code, r²SCAN+rVV10 single point with band energies (16 atoms, 25 k-points, bands at 38 k-points): 8 s on 16 vCPUs (Intel Xeon).", "Our DFT code, r²SCAN+rVV10 single point with band energies (16 atoms, 25 k-points, bands at 6 k-points): 17 s on 4 vCPUs (Intel Xeon)."]}}